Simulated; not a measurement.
{"formula": "IrAsSe", "space_group": "Pca2_1", "property": "band gap", "method": {"name": "HSE06, without phonons or spin–orbit coupling, but for the values that name the coupling", "program": "dft", "known_error": "In our tests on nine compounds of Pd, Pt or Ir without moments, none an oxide, fluoride or chloride, HSE06 missed the measured gap by 0.3 eV on average, either way."}, "notes": ["In our tests on eight semiconductors of Ru or Ir, HSE06's gaps were 0.3 eV wider than measured on average, and r²SCAN's were the nearer in six.", "HSE06's band edges were sought on its k-mesh, at points where the ground state's bands lie at or near their edges, and where its own levels pointed to a narrower gap. So a place that symmetry doesn't fix is usually taken from those bands, and is only rough.", "The change that spin–orbit coupling makes to the gap is from HSE06 made self-consistent with it.", "Coordinates of k are in the reciprocal axes of the conventional cell."], "values": {"band_gap_eV": 1.93, "gap_type": "indirect", "valence_top_at": "near k = (0.4, 0.4, 0)", "conduction_bottom_at": "Γ", "least_direct_gap_eV": 2.67, "least_direct_gap_at": "near k = (0.35, 0.32, 0.21)", "band_gap_with_spin_orbit_eV": 1.9, "least_direct_gap_with_spin_orbit_eV": 2.67}, "structure": {"cell": {"a": 5.971, "b": 5.987, "c": 5.964}, "sites": [["Ir", "4a", 0.006, 0.2434, 0], ["As", "4a", 0.12, 0.1269, 0.3774], ["Se", "4a", 0.1161, 0.6353, 0.113]], "relaxed_in": "r²SCAN", "starting_structure": "a calculated one from the Open Quantum Materials Database"}, "ground_state": {"method": "r²SCAN", "program": "dft", "energy_above_hull_meV_per_atom": 0, "band_gap_eV": 1.43, "band_gap_with_spin_orbit_eV": 1.39, "magnetic_order": "none"}, "run_times": {"this_property": ["HSE06 single point with band energies, 2 runs (12 atoms): 39 s (3×3×3 k-mesh, bands at 2 k-points) and 86 s (5×5×5 k-mesh, bands at 14 k-points) on 16 vCPUs (AMD EPYC).", "HSE06+SOC single point with band energies (12 atoms, 3×3×3 k-mesh, bands at 2 k-points): 3.2 min on 32 vCPUs (AMD EPYC).", "Together these used 2.3 vCPU-hours."]}}